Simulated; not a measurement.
{"formula": "Ca2AgSi3", "space_group": "Fddd", "property": "relaxed structure and formation energy", "method": {"name": "r²SCAN", "program": "dft", "known_error": "On alloys and other crystals with few anions or none in our tests, it missed measured formation enthalpies by 0.05 eV per atom and volumes by 1.5% on average. Its competing phases and elements may have used any of our builds. Put on one zero, their energies agreed within 0.13 meV per atom in nine of ten, but about one magnetic run in fifty ended in another state."}, "notes": ["A learned potential took the relaxation's first steps, and DFT finished it. No distortion of lower symmetry was looked for, except any that an order of spins or orbitals brings, so the crystal may be unstable against one.", "The hull is built from a list of measured and predicted phases of these elements, in the same method. Most of those were relaxed by a learned potential and then loosely by DFT, which in a few left the potential's cell as it was.", "In our tests the cohesive energies of 22 transition metals missed by 0.4 eV per atom on average, and a compound carries its elements' errors in proportion.", "The states at the Fermi level are averaged over about 0.1 eV.", "A label such as Ca1 counts that element's sites, in the structure's order.", "The formation energy is relative to fcc Ca, fcc Ag and diamond Si."], "values": {"formation_energy_eV_per_atom": -0.515, "energy_above_hull_meV_per_atom": 0, "cohesive_energy_eV_per_atom": 4.02, "band_gap_eV": 0.0, "states_at_fermi_level_per_eV_per_atom": 0.17, "unenhanced_sommerfeld_coefficient_mJ_per_K2_per_mol_of_atoms": 0.4, "density_g_per_cm3": 3.51, "volume_Å3_per_atom": 21.47, "magnetic_order": "none", "dimensions_of_bonding": 3, "is_polar": false, "nearest_neighbours_Å": {"Si–Si": 2.33, "Ag–Si": 2.45, "Ca–Si": 3.16, "Ca–Ag": 3.22}, "neighbours": {"Ca1": "4 Ag (2 at 3.22 and 2 at 3.23 Å) and 8 Si (2 at 3.23, 2 at 3.24 and 4 at 3.26 Å)", "Ca2": "10 Si at 3.16 to 3.27 Å and 2 Ag at 3.24 Å", "Ag": "3 Si (1 at 2.45 and 2 at 2.46 Å) and 6 Ca (2 at 3.22, 2 at 3.23 and 2 at 3.24 Å)", "Si1": "2 Si at 2.33 Å, 1 Ag at 2.45 Å and 6 Ca (2 at 3.17 and 4 at 3.26 Å)", "Si2": "2 Si at 2.33 and 2.34 Å, 1 Ag at 2.46 Å and 6 Ca at 3.16 to 3.27 Å"}, "lowest_mixture_of_other_formulas": [{"formula": "Ca3AgSi3", "space_group": "C2/m", "share_of_atoms": 0.389, "formation_energy_eV_per_atom": -0.544, "structure_is_by_analogy": true}, {"formula": "CaSi2", "space_group": "R-3m", "share_of_atoms": 0.333, "formation_energy_eV_per_atom": -0.431, "structure_is_from": "the Materials Project"}, {"formula": "CaAg2Si2", "space_group": "I4/mmm", "share_of_atoms": 0.278, "formation_energy_eV_per_atom": -0.3, "structure_is_by_analogy": true}], "energy_above_that_mixture_meV_per_atom": -76}, "measured": ["Measured on Ca2Si3Ag (Fmmm): volume 21.55 Å³/atom (diffraction)."], "structure": {"origin_choice": 2, "cell": {"a": 8.289, "b": 14.36, "c": 17.317}, "sites": [["Ca", "16g", 0.125, 0.125, 0.0006], ["Ca", "16g", 0.125, 0.125, 0.5008], ["Ag", "16f", 0.125, 0.2918, 0.125], ["Si", "16f", 0.125, 0.4625, 0.125], ["Si", "32h", 0.1179, 0.2937, 0.8761]], "relaxed_in": "r²SCAN", "before_relaxation": {"source": "a guess, made by putting other elements into another crystal's structure, and relaxing or resizing it with learned potentials", "space_group": "Fddd", "origin_choice": 2, "cell": {"a": 8.294, "b": 14.375, "c": 17.235}, "sites": [["Ca", "16g", 0.125, 0.125, 0.0003], ["Ca", "16g", 0.125, 0.125, 0.5009], ["Ag", "16f", 0.125, 0.2918, 0.125], ["Si", "16f", 0.125, 0.4629, 0.125], ["Si", "32h", 0.1182, 0.2939, 0.8774]]}}, "notes_on_the_results": {"notes": ["Another structure of this formula, a measured one (COD 1509769) in space group Fmmm, lies 2 meV per atom below the crystal, which counts as a tie, and has nearly the same volume.", "The relaxed crystal is itself among the listed phases, one built by analogy with a form of Ba₂AgSi₃.", "No moments survive from a start with parallel spins."]}, "run_times": {"relaxation_and_ground_state": ["The learned potential PET-MAD, first guess at the structure, which DFT may not use (24 atoms): 11 s on 4 vCPUs (AMD EPYC).", "r²SCAN single point, 2 runs (24 atoms): 12 s (60 k-points, light settings) and 17 s (3×3×3 k-mesh, spin-polarised) on 4 vCPUs (AMD EPYC).", "r²SCAN single point, 2 runs (24 atoms): 17 s (60 k-points, spin-polarised, light settings) and 27 s (192 k-points) on 16 vCPUs (Intel Xeon).", "r²SCAN relaxation (24 atoms, 96 k-points, 6 steps): 15 s on 16 vCPUs (AMD EPYC).", "r²SCAN single point with band energies (24 atoms, 5×5×5 k-mesh, bands at 95 k-points): 50 s on 16 vCPUs (Intel Xeon).", "Together these used 32 vCPU-minutes."]}}